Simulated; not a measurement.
{"molecule": "Rh(CO)(PMe3)", "what": "The cross section and rate for the ionisation of carbonyl(trimethylphosphine)rhodium by electrons, with its polarisability, in the gas", "formula": "C4H9OPRh", "ligands": {"CO": "carbonyl", "PMe3": "trimethylphosphine"}, "about": "Each species is calculated as one molecule in vacuum, in its lowest form found. Molecules are chosen to fill series, and some have never been made.", "series": ["The ions of M(CO)(PMe3), in the gas", "The ions of Rh(CO)L (L neutral), in the gas"], "method": {"structure": "The lowest form found of the neutral, a doublet, from starts that the learned potential OrbMol-v2 proposed. It was relaxed in ωB97X-D3(BJ), in PySCF.", "cross_section": "The binary-encounter-Bethe (BEB) model of Kim and Rudd (Phys. Rev. A 50, 3954), a formula with no fitted constant, on the binding and kinetic energies of Hartree–Fock orbitals from PySCF 2.15.1. Those are in def2-TZVP. The level with the largest share (99%) of the orbital that ωB97X-D3(BJ)'s ion lacks is moved to ωB97M-V's vertical ionisation energy, as is any that lies above that, and the others keep Hartree–Fock's energies, which are often too deep. The rates depend strongly on those levels, so they're rougher than the peak. It's the total over all the ions that a collision gives, but leaves out excitation followed by autoionisation. Orbitals of like energies are listed together. Atoms beyond Ne have that basis uncontracted, and SBKJC core potentials, after Huo and Kim (Chem. Phys. Lett. 319, 576). Ionisation from those cores is left out.", "on_G₀W₀'s_levels": "The same sum, on ωB97X-D3(BJ)'s orbitals in that basis, with their binding energies from PySCF's G₀W₀ (density-fitted, by analytic continuation), and with no level moved. Each estimates a band of the photoelectron spectrum, without spin–orbit coupling, though beyond about 20 eV a real band often breaks up into satellites. Levels that DFT puts deeper than 40 eV only keep DFT's energies, and are marked so. A level's make-up is Löwdin's, in the free atoms' orbitals. Each spin has levels of its own, which only roughly stand for the ion's multiplets.", "dipole_and_polarisability": "ωB97M-V without its VV10 term, in PySCF, with all electrons in x2c-TZVPPall and diffuse functions. The polarisability is the electronic part alone, from the dipole in small static fields."}, "checks_against_measurements": ["On 1 measured peak cross section of a transition metal's compound, BEB on Hartree–Fock's levels is off by 0.30 Å² (2.0%), but that is too few to judge. BEB on G₀W₀'s levels is off by 9.7%.", "The rates, and the cross sections away from the peak, aren't checked.", "On 23 measured first photoelectron bands of transition metals' compounds (mostly closed shells), G₀W₀ is off by a mean of 0.25 eV (2.6%) and at most 0.7 eV, which passes the limit of 5% that was set beforehand. Their deeper levels aren't checked.", "On 16 measured polarisabilities (of hydrides, halides, three metallocenes and OsO4), ωB97M-V is off by a mean of 0.31 Å³ (3.6%), which passes the limit of 6% that was set beforehand, as do its trends. It had no case like this one, so this counts as unchecked."], "vertical_ionisation_energy_eV": {"ωB97M-V": 6.73, "PBE0-D3(BJ)": 6.65, "r²SCAN-D4": 6.71, "B2GP-PLYP-D3(BJ)": 6.95, "CCSD(T)": 6.87}, "Hartree–Fock_orbitals_[binding_eV,kinetic_eV,electrons]": [[6.4, 40.7, 1, "moved to the ionisation energy"], [7.7, 44.5, 1], [9.2, 65.8, 2], [9.9, 73.8, 1], [10.3, 70.9, 3], [10.8, 28.9, 1], [10.9, 32.4, 1], [11.5, 76.3, 1], [13.2, 29.4, 4], [15.0, 27.5, 2], [15.5, 26.4, 4], [16.3, 24.4, 4], [16.6, 33.8, 2], [16.6, 52.5, 4], [17.1, 39.0, 2], [20.2, 24.1, 2], [21.2, 67.6, 2], [25.9, 33.6, 4], [28.5, 24.8, 2], [40.2, 77.6, 2], [60.5, 65.0, 2], [62.7, 64.5, 2], [64.0, 64.8, 2], [98.7, 43.2, 1], [100.9, 43.0, 1], [306.6, 436.0, 8], [561.3, 794.4, 2]], "BEB_cross_section_Å²": {"8 eV": 0.207, "10 eV": 0.772, "12 eV": 1.8, "15 eV": 3.68, "20 eV": 7.81, "30 eV": 14.2, "50 eV": 19.4, "70 eV": 20.6, "100 eV": 20.2, "200 eV": 16.3, "500 eV": 9.67, "1000 eV": 5.9}, "its_peak": {"eV": 76, "Å²": 20.7}, "BEB_rate_coefficient_for_Maxwellian_electrons_m³_per_s": {"kT = 2 eV": {"value": 1.1e-15, "with_the_methods'_highest_and_lowest_ionisation_energies": [9.9e-16, 1.1e-15]}, "kT = 3 eV": {"value": 6e-15, "with_the_methods'_highest_and_lowest_ionisation_energies": [5.8e-15, 6.1e-15]}, "kT = 5 eV": {"value": 3.2e-14, "with_the_methods'_highest_and_lowest_ionisation_energies": [3.1e-14, 3.2e-14]}, "kT = 10 eV": {"value": 1.5e-13, "with_the_methods'_highest_and_lowest_ionisation_energies": [1.5e-13, 1.5e-13]}}, "on_G₀W₀'s_levels": {"G₀W₀_levels_[binding_eV,kinetic_eV,electrons,make-up]": [[6.5, 44.6, 1, "51% Rh 4d, 38% Rh 5s"], [7.1, 45.5, 1, "50% Rh 4d, 36% Rh 5s"], [7.8, 72.8, 1, "100% Rh 4d"], [7.9, 66.3, 2, "85% Rh 4d"], [8.2, 73.6, 1, "100% Rh 4d"], [8.5, 67.9, 2, "86% Rh 4d"], [8.9, 75.0, 1, "100% Rh 4d"], [10.1, 30.8, 2, "48% P 3p"], [12.3, 29.9, 4, "59% C 2p"], [14.2, 28.2, 2, "59% C 2p, 39% H 1s"], [14.6, 26.9, 4, "59% C 2p, 36% H 1s"], [14.7, 49.3, 2, "30% C 2p"], [15.1, 51.3, 4, "62% O 2p, 32% C 2p"], [15.3, 26.5, 4, "56% C 2p, 28% H 1s"], [15.7, 26.0, 2, "51% C 2p, 26% H 1s"], [18.1, 61.0, 2, "43% O 2p"], [18.3, 30.8, 2, "30% C 2p, 22% P 3s"], [22.9, 34.4, 4, "52% C 2s, 36% H 1s"], [24.7, 24.4, 2, "41% C 2s, 24% P 3s"], [34.0, 78.7, 2, "58% O 2s"], [54.8, 65.1, 4, "99% Rh 4p", "DFT's"], [55.8, 65.4, 2, "100% Rh 4p", "DFT's"], [88.4, 43.8, 2, "97% Rh 4s", "DFT's"], [280.5, 435.5, 8, "99% C 1s", "DFT's"], [524.5, 793.7, 2, "100% O 1s", "DFT's"]], "BEB_cross_section_Å²": {"8 eV": 0.342, "10 eV": 1.61, "12 eV": 3.14, "15 eV": 5.65, "20 eV": 10.9, "30 eV": 18.1, "50 eV": 23.6, "70 eV": 24.6, "100 eV": 23.8, "200 eV": 18.9, "500 eV": 11.1, "1000 eV": 6.75}, "its_peak": {"eV": 72, "Å²": 24.6}, "BEB_rate_coefficient_for_Maxwellian_electrons_m³_per_s": {"kT = 2 eV": 1.8e-15, "kT = 3 eV": 9.7e-15, "kT = 5 eV": 4.6e-14, "kT = 10 eV": 2e-13}, "agreement": "Its first level, at 6.49 eV, is 3% below ωB97M-V's vertical ionisation energy without its spin–orbit shift. Its peak is 19% above that on Hartree–Fock's levels, and its rate at kT = 3 eV is 60% above theirs."}, "in_ωB97M-V": {"dipole_moment_D": 4.96, "mean_polarisability_Å³": 18.9}, "atoms_in_ωB97X-D3(BJ)_Å": "Rh 0.000 0.000 0.000; C -0.610 1.773 0.303; O -0.987 2.837 0.488; C 1.654 -2.977 0.986; P 0.701 -2.202 -0.362; C 1.784 -2.478 -1.804; C -0.626 -3.422 -0.642; H 1.937 -4.012 0.737; H 2.562 -2.387 1.176; H 1.050 -2.976 1.905; H 1.265 -2.149 -2.716; H 2.695 -1.873 -1.695; H 2.061 -3.539 -1.904; H -0.218 -4.432 -0.803; H -1.298 -3.434 0.228; H -1.216 -3.122 -1.521", "run_times": ["ωB97X-D3(BJ) relaxations of a neutral species, with its vibrations, and its single points in four functionals and with spin–orbit coupling, and its ions at that structure, its Hartree–Fock orbitals and its dipole in small fields, in PySCF (16 atoms): 2,192 s on 8 vCPUs (Intel Xeon).", "ωB97X-D3(BJ) single points of a neutral and its cation, with the neutral's Hartree–Fock orbitals and G0W0 levels, in PySCF (16 atoms): 289 s on 8 vCPUs (AMD EPYC)."]}